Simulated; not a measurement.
{"formula": "NiCu2P", "space_group": "R3m", "property": "optical response and colour of a metal", "method": {"name": "r²SCAN", "program": "dft", "known_error": "In our tests on 21 metals, its reflectance near 633 nm missed the measured one by 4 percentage points in the median, but by 19 to 28 in copper, TiN and AuAl₂, and in an earlier test by 38 in VN."}, "notes": ["The spectrum is that of independent particles, without local fields or spin–orbit coupling. The free electrons' damping isn't calculated, but taken as 0.1 eV. The transitions between bands are smeared by 0.1 eV, and their lifetimes, which would smooth peaks and dips, are left out.", "A reflectance is a flat surface's at normal incidence, and the colour is that of its mirror reflection in daylight. They and ε are means over polarisations. The film is free-standing and has that mean ε, and the sunlight is AM1.5G. The sphere is far smaller than the wavelength, and a value for a range is a mean over photon energy.", "r²SCAN puts the filled d bands of Cu too high, so any transitions from them begin too low, in a true metal by some tenths of an eV.", "The lowest plasmon is taken as the first energy at which ε₁ rises through zero with an ε₂ under 2, or under 5 if that zero is sharp. The strongest peak of energy loss can lie far higher. Over 8 eV ε₁ often grazes zero, so the plasmon can be many eV wide, and another zero could have counted. Its energy hasn't been tested against measurement."], "values": {"unscreened_plasma_energy_of_free_electrons_eV": 5.25, "least_unscreened_plasma_energy_over_polarisations_eV": 2.87, "polarisation_of_plasmon_and_onset": "across c", "lowest_plasmon_eV": 18.35, "interband_onset_eV": null, "reflectance_percent": {"450 nm": 44, "550 nm": 50, "633 nm": 58, "650 nm": 59}, "permittivity_at_633_nm": {"ε1": 0.22, "ε2": 17}, "interband_ε2": {"0.5 eV": 16, "0.75 eV": 27, "1 eV": 21, "1.25 eV": 21, "1.5 eV": 19, "2 eV": 16, "3 eV": 9.4, "5 eV": 7.4}, "colour_CIELAB": {"L*": 77, "a*": 5, "b*": 7, "C*": 9}, "sunlight_absorbed_by_an_opaque_piece_percent": 43, "daylight_through_a_10_nm_film_percent": 30, "width_of_hyperbolic_range_eV": 0.0, "absorption_of_a_small_sphere_in_water_um2_per_um3": {"400 to 700 nm": 20, "700 to 1350 nm": 4.7}, "mean_interband_ε2_from_800_to_2500_nm": 22}, "structure": {"cell": {"a": 3.795, "c": 11.585}, "sites": [["Ni", "3a", 0, 0, 0], ["Cu", "3a", 0, 0, 0.2197], ["Cu", "3a", 0, 0, 0.4465], ["P", "3a", 0, 0, 0.6518]], "relaxed_in": "r²SCAN", "starting_structure": "a calculated one from the Alexandria database"}, "ground_state": {"method": "r²SCAN", "program": "dft", "energy_above_hull_meV_per_atom": 106, "magnetic_order": "none"}, "notes_on_the_results": {"notes": ["The free electrons' plasma energy is 5.25 eV (6.1 across c and 2.9 along c). The plasmon is given for light polarised across c, where the crystal conducts best. That polarisation's ε₁ first rises through zero at 2.40 eV, but with an ε₂ of 9.1 that is too damped to count as a plasmon. The lowest zero that is sharp, or has little loss, is the plasmon at 18.35 eV.", "Up to 8 eV, the mean ε₂ of the transitions between bands has a local peak of 27 at 0.8 eV. For light polarised across c, the ε₂ of the transitions between bands is already over 1 at 0.3 eV, the lowest energy that is looked at, so no onset is given. A clear window, in which it stays under 1 just above the plasmon, is looked for only where the plasmon lies under 5 eV.", "At 633 nm, by axis, ε is −7.0 + 11i across c and 15 + 28i along c. Depending on the polarisation, it reflects 60% across c and 54% along c, a contrast of 6 points.", "The absorption of a small sphere of it in water has no strong, clear peak between 0.5 and 5 eV, but rises to 60 μm² per μm³ by 5 eV. The sphere's plasmon needs ε₁ near −3.5 and a small ε₂.", "From 0.56 eV to 2.36 eV, ε₁ is negative for one polarisation and positive for another, and that is the widest of several such stretches. But to count as hyperbolic it has to be larger in size than ε₂ in both, and no such range is 0.05 eV wide. Within that stretch it comes nearest at 0.77 eV, where ε is −42 + 43i across c and 11 + 12i along c."]}, "run_times": {"this_property": ["r²SCAN single point with independent-particle optics (4 atoms, 1,600 k-points, 53 bands, k·p interpolation between the k-points): 45 s on 4 vCPUs (Intel Xeon)."]}}